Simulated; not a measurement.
{"series": "recombinative desorption, as the site's atoms change (reaction: Br* + H* → HBr(g); crystal: Si; face: (110); cover of the other sites: H; site: two bonded surface atoms)", "what_changes": "the site's atoms", "about": "These values are gathered from the members' own records, and the series may have further members that aren't given here. A pair of members is compared in the methods that have both. The methods disagree on it if two put it in opposite orders, each by more than any stated margin, and it's otherwise too close to tell if one is within that margin. Signs are counted likewise. A percentage is null where the mean size is within the margin. Agreement between methods doesn't show that they're right.", "quantities": [{"quantity": "the barrier from the lowest earlier minimum on the surface to the saddle, in eV", "methods_and_checks": ["Plane-wave PAW DFT on slabs in the DFT code, with no zero-point terms. A learned potential proposed the structures, r²SCAN+rVV10 converged them, and any other method is a single point on those. This sort of step missed our check against measurements. Against 6 measured barriers to the desorption of H₂ from Si, Ge and diamond, and of HCl and HBr from Ge, with zero-point terms added and the lowest of our mechanisms for each, r²SCAN+rVV10 was off by 0.33 eV on average (15% of their mean size), and too high in 4. On the same structures the error was 0.34 eV (15%) in HSE06-D3(BJ), 0.43 eV (19%) in rev-vdW-DF2, 0.49 eV (21%) in RPBE. Of 8 differences over 0.3 eV between those cases, r²SCAN+rVV10 had the right sign in 8, and was off by 0.63 eV (39%) on average. Most of the references rest on desorption peaks with an assumed prefactor, and are uncertain by about 15%. The largest misses, on diamond, are each for one mechanism. RPBE has no dispersion term, so can put a state that dispersion binds, as it does a large adsorbed molecule, far too high. The methods' agreement is therefore also counted without it. A value “on a cluster” is a hybrid's on the slab, corrected to the named method on a cluster that is cut from it, and so isn't independent of that hybrid's."], "members": [{"member": "at two bonded surface atoms (Ge–Br and Ge–H)", "r²SCAN+rVV10": 2.05, "CCSD(T) on a cluster": 2.19, "HSE06-D3(BJ)": 2.05, "rev-vdW-DF2": 1.77, "RPBE": 1.72, "ωB97M-V on a cluster": 2.18}, {"member": "at two bonded surface atoms (Si–Br and Ge–H)", "r²SCAN+rVV10": 2.4, "CCSD(T) on a cluster": 2.5, "HSE06-D3(BJ)": 2.38, "rev-vdW-DF2": 2.11, "RPBE": 2.1, "ωB97M-V on a cluster": 2.48}, {"member": "at two bonded surface atoms (Si–Br and Si–H)", "note": "Its own record lists a doubt. Its saddle is very loose, or another motion's.", "r²SCAN+rVV10": 2.89, "CCSD(T) on a cluster": 3.01, "HSE06-D3(BJ)": 2.83, "rev-vdW-DF2": 2.62, "RPBE": 2.41, "ωB97M-V on a cluster": 3.02}], "agreement": {"margin": 0.03, "all methods but CCSD(T) on a cluster and RPBE and ωB97M-V on a cluster": {"on_each_member's_sign": {"agree": 3, "disagree": 0}, "on_each_pair's_order": {"agree": 3, "disagree": 0}}, "all methods": {"on_each_member's_sign": {"agree": 3, "disagree": 0}, "on_each_pair's_order": {"agree": 3, "disagree": 0}}, "HSE06-D3(BJ) against r²SCAN+rVV10": {"on_each_member's_sign": {"agree": 3, "disagree": 0}, "on_each_pair's_order": {"agree": 3, "disagree": 0}, "mean_difference": -0.0267, "mean_absolute_difference_as_percent_of_the_mean_size": 1.1, "mean_absolute_difference_in_changes_between_members_as_percent_of_their_mean_size": 7.1}, "rev-vdW-DF2 against r²SCAN+rVV10": {"on_each_member's_sign": {"agree": 3, "disagree": 0}, "on_each_pair's_order": {"agree": 3, "disagree": 0}, "mean_difference": -0.28, "mean_absolute_difference_as_percent_of_the_mean_size": 11.4, "mean_absolute_difference_in_changes_between_members_as_percent_of_their_mean_size": 2.4}, "CCSD(T) on a cluster against r²SCAN+rVV10": {"on_each_member's_sign": {"agree": 3, "disagree": 0}, "on_each_pair's_order": {"agree": 3, "disagree": 0}, "mean_difference": 0.12, "mean_absolute_difference_as_percent_of_the_mean_size": 4.9, "mean_absolute_difference_in_changes_between_members_as_percent_of_their_mean_size": 4.8}, "RPBE against r²SCAN+rVV10": {"on_each_member's_sign": {"agree": 3, "disagree": 0}, "on_each_pair's_order": {"agree": 3, "disagree": 0}, "mean_difference": -0.37, "mean_absolute_difference_as_percent_of_the_mean_size": 15.1, "mean_absolute_difference_in_changes_between_members_as_percent_of_their_mean_size": 21.4}, "ωB97M-V on a cluster against r²SCAN+rVV10": {"on_each_member's_sign": {"agree": 3, "disagree": 0}, "on_each_pair's_order": {"agree": 3, "disagree": 0}, "mean_difference": 0.113, "mean_absolute_difference_as_percent_of_the_mean_size": 4.6, "mean_absolute_difference_in_changes_between_members_as_percent_of_their_mean_size": 6.0}}}, {"quantity": "the largest rise on the whole way from the reactants to the products, any desorption included, in eV", "methods_and_checks": ["Plane-wave PAW DFT on slabs in the DFT code, with no zero-point terms. A learned potential proposed the structures, r²SCAN+rVV10 converged them, and any other method is a single point on those. This sort of step missed our check against measurements. Against 6 measured barriers to the desorption of H₂ from Si, Ge and diamond, and of HCl and HBr from Ge, with zero-point terms added and the lowest of our mechanisms for each, r²SCAN+rVV10 was off by 0.33 eV on average (15% of their mean size), and too high in 4. On the same structures the error was 0.34 eV (15%) in HSE06-D3(BJ), 0.43 eV (19%) in rev-vdW-DF2, 0.49 eV (21%) in RPBE. Of 8 differences over 0.3 eV between those cases, r²SCAN+rVV10 had the right sign in 8, and was off by 0.63 eV (39%) on average. Most of the references rest on desorption peaks with an assumed prefactor, and are uncertain by about 15%. The largest misses, on diamond, are each for one mechanism. RPBE has no dispersion term, so can put a state that dispersion binds, as it does a large adsorbed molecule, far too high. The methods' agreement is therefore also counted without it. A value “on a cluster” is a hybrid's on the slab, corrected to the named method on a cluster that is cut from it, and so isn't independent of that hybrid's."], "members": [{"member": "at two bonded surface atoms (Ge–Br and Ge–H)", "r²SCAN+rVV10": 2.37, "CCSD(T) on a cluster": 2.42, "HSE06-D3(BJ)": 2.4, "rev-vdW-DF2": 2.02, "RPBE": 1.72, "ωB97M-V on a cluster": 2.44}, {"member": "at two bonded surface atoms (Si–Br and Ge–H)", "r²SCAN+rVV10": 2.74, "CCSD(T) on a cluster": 2.78, "HSE06-D3(BJ)": 2.77, "rev-vdW-DF2": 2.4, "RPBE": 2.1, "ωB97M-V on a cluster": 2.82}, {"member": "at two bonded surface atoms (Si–Br and Si–H)", "note": "Its own record lists a doubt.", "r²SCAN+rVV10": 3.17, "CCSD(T) on a cluster": 3.17, "HSE06-D3(BJ)": 3.17, "rev-vdW-DF2": 2.9, "RPBE": 2.45, "ωB97M-V on a cluster": 3.22}], "agreement": {"margin": 0.03, "all methods but CCSD(T) on a cluster and RPBE and ωB97M-V on a cluster": {"on_each_member's_sign": {"agree": 3, "disagree": 0}, "on_each_pair's_order": {"agree": 3, "disagree": 0}}, "all methods": {"on_each_member's_sign": {"agree": 3, "disagree": 0}, "on_each_pair's_order": {"agree": 3, "disagree": 0}}, "HSE06-D3(BJ) against r²SCAN+rVV10": {"on_each_member's_sign": {"agree": 3, "disagree": 0}, "on_each_pair's_order": {"agree": 3, "disagree": 0}, "mean_difference": 0.02, "mean_absolute_difference_as_percent_of_the_mean_size": 0.7, "mean_absolute_difference_in_changes_between_members_as_percent_of_their_mean_size": 3.7}, "rev-vdW-DF2 against r²SCAN+rVV10": {"on_each_member's_sign": {"agree": 3, "disagree": 0}, "on_each_pair's_order": {"agree": 3, "disagree": 0}, "mean_difference": -0.32, "mean_absolute_difference_as_percent_of_the_mean_size": 11.6, "mean_absolute_difference_in_changes_between_members_as_percent_of_their_mean_size": 10.0}, "CCSD(T) on a cluster against r²SCAN+rVV10": {"on_each_member's_sign": {"agree": 3, "disagree": 0}, "on_each_pair's_order": {"agree": 3, "disagree": 0}, "mean_difference": 0.03, "mean_absolute_difference_as_percent_of_the_mean_size": 1.1, "mean_absolute_difference_in_changes_between_members_as_percent_of_their_mean_size": 6.2}, "RPBE against r²SCAN+rVV10": {"on_each_member's_sign": {"agree": 3, "disagree": 0}, "on_each_pair's_order": {"agree": 3, "disagree": 0}, "mean_difference": -0.67, "mean_absolute_difference_as_percent_of_the_mean_size": 24.3, "mean_absolute_difference_in_changes_between_members_as_percent_of_their_mean_size": 10.0}, "ωB97M-V on a cluster against r²SCAN+rVV10": {"on_each_member's_sign": {"agree": 3, "disagree": 0}, "on_each_pair's_order": {"agree": 3, "disagree": 0}, "mean_difference": 0.0667, "mean_absolute_difference_as_percent_of_the_mean_size": 2.4, "mean_absolute_difference_in_changes_between_members_as_percent_of_their_mean_size": 3.7}}}, {"quantity": "the reaction energy, in eV", "methods_and_checks": ["Plane-wave PAW DFT on slabs in the DFT code, with no zero-point terms. A learned potential proposed the structures, r²SCAN+rVV10 converged them, and any other method is a single point on those. This sort of step missed our check against measurements. Against 6 measured barriers to the desorption of H₂ from Si, Ge and diamond, and of HCl and HBr from Ge, with zero-point terms added and the lowest of our mechanisms for each, r²SCAN+rVV10 was off by 0.33 eV on average (15% of their mean size), and too high in 4. On the same structures the error was 0.34 eV (15%) in HSE06-D3(BJ), 0.43 eV (19%) in rev-vdW-DF2, 0.49 eV (21%) in RPBE. Of 8 differences over 0.3 eV between those cases, r²SCAN+rVV10 had the right sign in 8, and was off by 0.63 eV (39%) on average. Most of the references rest on desorption peaks with an assumed prefactor, and are uncertain by about 15%. The largest misses, on diamond, are each for one mechanism. RPBE has no dispersion term, so can put a state that dispersion binds, as it does a large adsorbed molecule, far too high. The methods' agreement is therefore also counted without it. A value “on a cluster” is a hybrid's on the slab, corrected to the named method on a cluster that is cut from it, and so isn't independent of that hybrid's."], "members": [{"member": "at two bonded surface atoms (Ge–Br and Ge–H)", "r²SCAN+rVV10": 2.37, "CCSD(T) on a cluster": 2.42, "HSE06-D3(BJ)": 2.4, "rev-vdW-DF2": 2.02, "RPBE": 1.56, "ωB97M-V on a cluster": 2.44}, {"member": "at two bonded surface atoms (Si–Br and Ge–H)", "r²SCAN+rVV10": 2.74, "CCSD(T) on a cluster": 2.78, "HSE06-D3(BJ)": 2.77, "rev-vdW-DF2": 2.4, "RPBE": 1.94, "ωB97M-V on a cluster": 2.82}, {"member": "at two bonded surface atoms (Si–Br and Si–H)", "note": "Its own record lists a doubt.", "r²SCAN+rVV10": 3.17, "CCSD(T) on a cluster": 3.17, "HSE06-D3(BJ)": 3.17, "rev-vdW-DF2": 2.9, "RPBE": 2.45, "ωB97M-V on a cluster": 3.22}], "agreement": {"margin": 0.03, "all methods but CCSD(T) on a cluster and RPBE and ωB97M-V on a cluster": {"on_each_member's_sign": {"agree": 3, "disagree": 0}, "on_each_pair's_order": {"agree": 3, "disagree": 0}}, "all methods": {"on_each_member's_sign": {"agree": 3, "disagree": 0}, "on_each_pair's_order": {"agree": 3, "disagree": 0}}, "HSE06-D3(BJ) against r²SCAN+rVV10": {"on_each_member's_sign": {"agree": 3, "disagree": 0}, "on_each_pair's_order": {"agree": 3, "disagree": 0}, "mean_difference": 0.02, "mean_absolute_difference_as_percent_of_the_mean_size": 0.7, "mean_absolute_difference_in_changes_between_members_as_percent_of_their_mean_size": 3.7}, "rev-vdW-DF2 against r²SCAN+rVV10": {"on_each_member's_sign": {"agree": 3, "disagree": 0}, "on_each_pair's_order": {"agree": 3, "disagree": 0}, "mean_difference": -0.32, "mean_absolute_difference_as_percent_of_the_mean_size": 11.6, "mean_absolute_difference_in_changes_between_members_as_percent_of_their_mean_size": 10.0}, "CCSD(T) on a cluster against r²SCAN+rVV10": {"on_each_member's_sign": {"agree": 3, "disagree": 0}, "on_each_pair's_order": {"agree": 3, "disagree": 0}, "mean_difference": 0.03, "mean_absolute_difference_as_percent_of_the_mean_size": 1.1, "mean_absolute_difference_in_changes_between_members_as_percent_of_their_mean_size": 6.2}, "RPBE against r²SCAN+rVV10": {"on_each_member's_sign": {"agree": 3, "disagree": 0}, "on_each_pair's_order": {"agree": 3, "disagree": 0}, "mean_difference": -0.777, "mean_absolute_difference_as_percent_of_the_mean_size": 28.1, "mean_absolute_difference_in_changes_between_members_as_percent_of_their_mean_size": 11.3}, "ωB97M-V on a cluster against r²SCAN+rVV10": {"on_each_member's_sign": {"agree": 3, "disagree": 0}, "on_each_pair's_order": {"agree": 3, "disagree": 0}, "mean_difference": 0.0667, "mean_absolute_difference_as_percent_of_the_mean_size": 2.4, "mean_absolute_difference_in_changes_between_members_as_percent_of_their_mean_size": 3.7}}}]}